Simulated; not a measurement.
{"material": "amorphous SiO₂/largely crystalline HfO₂ with an oxide layer of 75% La and 25% Sm", "family": "dipole layers between amorphous silica and largely crystalline hafnia", "design": {"dopant": "La", "codopant": "Sm", "share": 25}, "added_cations_1e14_per_cm2": {"La": 5.44, "Sm": 1.81}, "method": "Learned potentials made this structure. NEP89 quenched the two films, and PET-MAD relaxed them, and then, with every mass set to 25 u, melted the middle of the stack at 5000 K, held it at 3200 K for 4.5 ps, cooled it to 1400 K in 9 ps and then to 100 K, and relaxed it. r²SCAN in our DFT code at 500 eV (PAW, Γ point, dipole correction) then relaxed it for up to 12 steps, towards 0.12 eV/Å. Atoms tagged 0 stayed where the potentials put them, and those tagged 2 moved as one body. The undoped stacks' and crystalline oxides' values were calculated beforehand in our DFT code, with the same PAW files. A threshold shift is the vacuum step of a blank, which is the same stack with a layer of HfO₂, less this stack's. The learned potential is poor for open 4f shells, so it melted Y in place of Sm, and only the DFT relaxation tells the two apart. There Sm is trivalent, with its 4f electrons held in the core, so their levels are left out of the gap.", "check_against_measurements": "This method missed its check: for six elements, differences between mean shifts were 0.32 V off, where 0.25 was allowed and predicting no change gives 0.44. That supports a large change's direction, and not its size. The other quantities are unchecked. No measured shift was compared for Sm.", "limits": "There is no silicon channel, gate metal or fixed charge, and the layer was put at the interface by hand. The potentials have no explicit long-range electrostatics. PET-MAD's energies favour large dipoles more than r²SCAN's do, so it probably exaggerates differences between layers. The slab's free faces can set its gap. The melt's height is fixed by an assumed volume for each oxide, which the added thickness mostly repeats.", "note": "This is one small glass. Its step scatters from glass to glass by 0.6 to 1.2 V, depending on the layer, so only the mean of many is a prediction. A state's shares are as our DFT code divides it among the atoms, and another division would give other shares.", "caution": "Some of these results are doubtful; see the notes after them.", "zero_of_the_shifts": "The blank only adds HfO₂ to HfO₂, which should shift nothing, yet its vacuum step lies 0.26 ± 0.05 V from that of the stack with no layer, for an unknown cause. So the zero of these shifts is unsure by about that much, and those from the blank were mostly more negative than the measured ones.", "threshold_shift_of_all_cells_V": {"mean": -0.629, "standard_error": 0.072, "cells": 127, "mean_from_the_stack_with_no_layer": -0.373}, "r2SCAN": {"vacuum_step_hafnia_less_silica_eV": -1.163, "slab_gap_eV": 3.978, "highest_filled_state_shares": {"Si": 0.0, "O": 0.95, "Hf": 0.05, "La": 0.0, "Sm": 0.0}, "lowest_empty_state_shares": {"Si": 0.0, "O": 0.13, "Hf": 0.04, "La": 0.82, "Sm": 0.0}, "threshold_shift_V": -0.859, "largest_force_left_eV_per_angstrom": 0.074, "dopants": {"La": {"effective_coordination_number": 4.97, "oxygen_bond_angstrom": 2.432, "share_of_its_oxygens_on_Si": 0.73, "share_of_its_oxygens_on_Hf": 0.38}, "Sm": {"effective_coordination_number": 4.9, "oxygen_bond_angstrom": 2.31, "share_of_its_oxygens_on_Si": 0.9, "share_of_its_oxygens_on_Hf": 0.3}}, "Si_O_Si_bridges": 36, "oxygens_on_one_Si": 24, "O_O_bonds": 0}, "structure_from_the_learned_potentials": {"cell_angstrom": [10.5, 10.5, 30.0], "elements": "Si O Si O Si O Si Si O O O Si O Si O O O Si O O O O Si O Si O O O O Si O O O O O O Si Si Si Si Si O O O O O Si O O O O O O O O O Si O O O Si Si O O O Si O Si O O Si Si O O Hf Hf O O Hf O Hf O O O O Hf Hf O Hf O Hf O O Hf O O O O O Hf O Hf O O O O Hf O O O O Hf O O Hf O O Hf Hf O O Hf O Hf Hf O Hf O O O Hf O O O Hf O O O O O O Hf Hf O O O O La O La O La O Sm O O La O O O La Sm La O", "tags": "01010000111111011111110110011001001011101000011110000010000101001101001012122112212112211222111221112121111122121111221112221212122122122212122211111111111111111111", "positions_angstrom": [[3.743, 9.258, 7.49], [2.394, 3.095, 10.545], [0.996, 9.025, 6.648], [7.094, 5.191, 10.703], [5.669, 6.847, 7.656], [3.729, 0.395, 7.703], [1.188, 6.043, 6.329], [9.689, 3.949, 6.098], [9.104, 9.789, 9.726], [2.206, 5.463, 11.987], [5.057, 6.71, 11.709], [8.732, 0.873, 9.48], [0.222, 7.85, 10.581], [5.405, 4.968, 14.168], [6.398, 7.084, 9.081], [8.669, 5.496, 15.996], [1.343, 5.507, 14.599], [2.502, 5.974, 13.607], [0.345, 4.669, 10.131], [5.409, 0.8, 13.552], [5.619, 3.886, 15.369], [10.481, 9.821, 15.181], [3.985, 4.706, 6.45], [6.103, 6.356, 14.432], [9.393, 9.824, 13.968], [5.349, 4.508, 5.525], [6.988, 3.467, 7.358], [8.911, 1.668, 10.86], [4.591, 8.776, 16.145], [10.188, 5.199, 8.763], [9.614, 4.097, 7.725], [2.943, 7.504, 13.478], [8.946, 6.193, 9.048], [3.477, 3.138, 6.689], [6.989, 1.905, 16.895], [4.702, 2.614, 8.77], [0.492, 2.706, 16.502], [7.975, 6.226, 17.273], [4.026, 2.913, 10.247], [4.295, 1.884, 7.386], [5.614, 5.257, 11.397], [2.595, 9.152, 6.341], [4.532, 5.652, 7.701], [8.241, 4.316, 5.392], [0.747, 9.041, 8.259], [4.494, 1.759, 11.31], [1.387, 4.223, 11.281], [8.105, 7.597, 11.093], [4.319, 9.6, 12.0], [8.18, 1.117, 6.354], [0.695, 7.567, 5.982], [9.844, 1.242, 8.363], [0.072, 10.287, 6.16], [0.232, 5.026, 5.511], [1.118, 10.269, 10.603], [2.716, 5.594, 5.925], [6.854, 4.629, 6.207], [5.634, 1.477, 6.574], [7.288, 1.22, 8.765], [4.581, 4.392, 10.514], [9.772, 1.103, 6.712], [9.598, 7.565, 11.778], [5.046, 8.304, 7.153], [3.22, 8.6, 8.883], [0.561, 3.434, 12.426], [7.649, 6.532, 9.955], [6.85, 6.189, 6.717], [0.178, 9.293, 9.735], [0.929, 5.877, 7.94], [10.278, 2.436, 5.914], [4.163, 0.628, 12.517], [7.044, 1.832, 7.269], [1.141, 6.681, 18.949], [3.061, 3.068, 22.595], [5.434, 8.384, 17.896], [1.812, 6.56, 24.181], [5.915, 4.815, 24.605], [6.63, 1.998, 19.696], [3.222, 9.906, 20.497], [0.666, 4.811, 24.608], [1.813, 3.063, 24.181], [6.602, 10.039, 17.942], [8.31, 3.062, 22.596], [9.566, 4.861, 20.863], [9.405, 0.846, 13.348], [9.724, 8.31, 23.077], [7.062, 3.063, 24.182], [6.542, 7.075, 19.508], [3.183, 3.186, 20.448], [0.668, 8.311, 24.602], [4.475, 8.315, 23.077], [5.59, 10.064, 22.792], [9.427, 3.067, 18.889], [5.517, 1.199, 18.232], [1.872, 4.854, 20.495], [0.668, 1.313, 24.604], [8.309, 6.566, 22.595], [1.054, 3.991, 17.369], [1.791, 8.306, 20.842], [7.57, 3.61, 16.051], [3.109, 4.816, 24.554], [8.162, 6.474, 20.505], [0.338, 6.559, 22.792], [4.31, 9.942, 18.787], [1.71, 2.419, 15.439], [4.324, 4.96, 20.924], [2.88, 6.66, 20.419], [9.473, 8.022, 20.855], [0.34, 3.063, 22.791], [3.059, 10.062, 22.594], [7.039, 4.715, 20.502], [9.725, 4.811, 23.078], [5.795, 4.29, 12.727], [4.272, 8.236, 20.961], [0.084, 1.199, 19.287], [6.843, 5.001, 17.599], [8.36, 1.316, 24.553], [1.811, 10.061, 24.179], [0.31, 8.451, 19.501], [3.961, 1.326, 20.839], [7.248, 7.635, 17.008], [9.725, 1.313, 23.078], [5.917, 1.313, 24.607], [7.061, 6.564, 24.18], [8.141, 2.954, 20.47], [3.11, 8.313, 24.552], [5.533, 5.226, 19.262], [3.109, 1.315, 24.547], [4.347, 3.529, 18.724], [8.356, 4.814, 24.55], [4.475, 4.814, 23.078], [9.041, 6.215, 18.567], [8.36, 8.314, 24.554], [8.309, 10.064, 22.596], [0.336, 4.711, 19.2], [5.589, 3.063, 22.793], [3.06, 6.563, 22.595], [5.918, 8.316, 24.604], [9.624, 9.878, 18.661], [0.336, 10.062, 22.792], [3.76, 5.041, 14.194], [4.477, 1.313, 23.076], [7.063, 10.063, 24.182], [5.588, 6.565, 22.79], [3.972, 1.512, 16.826], [7.882, 9.557, 14.524], [2.674, 0.81, 13.213], [3.085, 7.928, 10.974], [9.496, 1.432, 20.946], [8.517, 10.414, 16.727], [9.785, 6.192, 12.538], [7.292, 1.996, 12.633], [7.944, 3.524, 14.069], [9.9, 4.768, 14.078], [9.583, 3.011, 15.833], [4.131, 6.642, 18.682], [5.558, 8.481, 13.975], [1.502, 2.583, 19.62], [9.79, 8.839, 12.753], [1.508, 10.255, 19.444], [2.465, 0.183, 15.649], [0.631, 1.248, 12.069], [3.394, 3.746, 16.431], [0.38, 1.266, 17.242]]}, "structure_after_r2SCAN": {"cell_angstrom": [10.5, 10.5, 30.0], "elements": "Si O Si O Si O Si Si O O O Si O Si O O O Si O O O O Si O Si O O O O Si O O O O O O Si Si Si Si Si O O O O O Si O O O O O O O O O Si O O O Si Si O O O Si O Si O O Si Si O O Hf Hf O O Hf O Hf O O O O Hf Hf O Hf O Hf O O Hf O O O O O Hf O Hf O O O O Hf O O O O Hf O O Hf O O Hf Hf O O Hf O Hf Hf O Hf O O O Hf O O O Hf O O O O O O Hf Hf O O O O La O La O La O Sm O O La O O O La Sm La O", "tags": "01010000111111011111110110011001001011101000011110000010000101001101001012122112212112211222111221112121111122121111221112221212122122122212122211111111111111111111", "positions_angstrom": [[3.743, 9.258, 7.49], [2.397, 3.113, 10.511], [0.996, 9.025, 6.648], [7.089, 5.195, 10.699], [5.669, 6.847, 7.656], [3.729, 0.395, 7.703], [1.188, 6.043, 6.329], [9.689, 3.949, 6.098], [9.09, 9.771, 9.687], [2.183, 5.434, 12.001], [5.064, 6.7, 11.732], [8.732, 0.86, 9.47], [0.219, 7.84, 10.533], [5.417, 4.875, 14.15], [6.398, 7.084, 9.081], [8.632, 5.386, 15.998], [1.409, 5.47, 14.66], [2.512, 5.944, 13.605], [0.336, 4.677, 10.134], [5.462, 0.705, 13.465], [5.547, 3.772, 15.336], [10.467, 9.779, 15.055], [3.985, 4.706, 6.45], [6.154, 6.241, 14.423], [9.296, 9.76, 13.928], [5.349, 4.508, 5.525], [6.988, 3.467, 7.358], [8.915, 1.628, 10.86], [4.598, 8.636, 16.079], [10.188, 5.199, 8.763], [9.614, 4.097, 7.725], [2.946, 7.478, 13.472], [8.946, 6.193, 9.048], [3.477, 3.138, 6.689], [6.864, 1.738, 16.798], [4.702, 2.614, 8.77], [0.395, 2.557, 16.432], [7.896, 6.126, 17.236], [4.018, 2.921, 10.238], [4.295, 1.884, 7.386], [5.602, 5.248, 11.382], [2.595, 9.152, 6.341], [4.532, 5.652, 7.701], [8.241, 4.316, 5.392], [0.747, 9.041, 8.259], [4.483, 1.764, 11.306], [1.378, 4.192, 11.269], [8.1, 7.6, 11.079], [4.298, 9.573, 11.898], [8.18, 1.117, 6.354], [0.695, 7.567, 5.982], [9.844, 1.242, 8.363], [0.072, 10.287, 6.16], [0.232, 5.026, 5.511], [1.114, 10.264, 10.586], [2.716, 5.594, 5.925], [6.854, 4.629, 6.207], [5.634, 1.477, 6.574], [7.288, 1.22, 8.765], [4.579, 4.408, 10.471], [9.772, 1.103, 6.712], [9.602, 7.608, 11.736], [5.046, 8.304, 7.153], [3.22, 8.6, 8.883], [0.545, 3.403, 12.402], [7.648, 6.53, 9.948], [6.85, 6.189, 6.717], [0.17, 9.299, 9.72], [0.929, 5.877, 7.94], [10.278, 2.436, 5.914], [4.178, 0.578, 12.476], [7.044, 1.832, 7.269], [1.054, 6.556, 18.88], [2.956, 2.942, 22.511], [5.345, 8.263, 17.87], [1.707, 6.434, 24.098], [5.81, 4.688, 24.522], [6.499, 1.956, 19.576], [3.134, 9.786, 20.414], [0.56, 4.684, 24.524], [1.707, 2.936, 24.098], [6.501, 9.926, 18.001], [8.205, 2.935, 22.512], [9.464, 4.719, 20.787], [9.137, 0.811, 13.424], [9.619, 8.184, 22.994], [6.957, 2.936, 24.098], [6.444, 6.938, 19.432], [3.074, 3.064, 20.357], [0.563, 8.184, 24.518], [4.369, 8.188, 22.993], [5.484, 9.938, 22.708], [9.294, 2.943, 18.795], [5.399, 1.099, 18.131], [1.781, 4.735, 20.421], [0.562, 1.186, 24.521], [8.204, 6.439, 22.511], [0.946, 3.855, 17.29], [1.714, 8.174, 20.769], [7.502, 3.48, 16.036], [3.003, 4.689, 24.47], [8.059, 6.349, 20.433], [0.233, 6.432, 22.708], [4.14, 9.823, 18.649], [1.555, 2.326, 15.299], [4.229, 4.826, 20.842], [2.788, 6.532, 20.329], [9.382, 7.9, 20.789], [0.235, 2.936, 22.707], [2.954, 9.935, 22.51], [6.936, 4.604, 20.434], [9.62, 4.684, 22.995], [5.761, 4.239, 12.679], [4.19, 8.119, 20.864], [-0.023, 1.075, 19.214], [6.76, 4.903, 17.539], [8.254, 1.19, 24.469], [1.706, 9.934, 24.095], [0.222, 8.32, 19.449], [3.865, 1.207, 20.747], [7.213, 7.562, 16.987], [9.62, 1.187, 22.994], [5.812, 1.186, 24.523], [6.956, 6.437, 24.097], [8.036, 2.84, 20.385], [3.004, 8.186, 24.468], [5.432, 5.084, 19.182], [3.004, 1.188, 24.463], [4.208, 3.428, 18.614], [8.251, 4.687, 24.466], [4.369, 4.687, 22.994], [8.957, 6.096, 18.53], [8.255, 8.187, 24.47], [8.204, 9.938, 22.512], [0.24, 4.573, 19.134], [5.483, 2.937, 22.709], [2.954, 6.437, 22.511], [5.812, 8.189, 24.52], [9.564, 9.731, 18.548], [0.231, 9.935, 22.708], [3.776, 5.01, 14.145], [4.372, 1.186, 22.992], [6.958, 9.936, 24.099], [5.483, 6.438, 22.706], [3.866, 1.43, 16.719], [7.867, 9.253, 14.501], [2.723, 0.736, 13.223], [3.024, 7.915, 10.958], [9.368, 1.306, 20.859], [8.344, 10.197, 16.687], [9.828, 6.296, 12.575], [7.206, 2.001, 12.554], [7.854, 3.5, 14.059], [9.871, 4.754, 14.091], [9.452, 2.818, 15.831], [4.04, 6.513, 18.602], [5.51, 8.334, 13.887], [1.36, 2.488, 19.576], [9.794, 8.973, 12.599], [1.377, 10.157, 19.47], [2.374, 0.052, 15.636], [0.548, 1.146, 12.208], [3.261, 3.674, 16.281], [0.379, 1.13, 17.194]]}, "notes_on_the_results": {"known_limit": "Where our DFT code holds a lanthanide's 4f shell in the core, it uses pslibrary's PAW files with an added f projector. That projector was set by agreement with VASP, so a repeat in VASP isn't wholly independent. "}, "run_times": ["melt and quench of 2 cells with the learned potential PET-MAD, 64 runs (164 atoms): 2,258 to 6,462 s each on 4 vCPUs (AMD EPYC, Intel Xeon).", "r²SCAN relaxation in our DFT code, 128 runs (164 atoms): 135 to 974 s each on 16 vCPUs (AMD EPYC, Intel Xeon).", "HSE06 single point in our DFT code, 4 runs (164 atoms): 419 to 680 s each on 16 vCPUs (AMD EPYC, Intel Xeon)."]}